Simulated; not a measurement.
{"title": "Later ligand exchange, on hydroxylated monoclinic HfO₂(001), with 7.6 bridging OH per nm²: first ZrCp(NMe₂)₃ binds at O–H and loses NMe₂ as HNMe₂; then the grafted group loses NMe₂ as HNMe₂ to another O–H; and in this step the grafted group loses NMe₂ as HNMe₂ to another O–H", "sort": "later ligand exchange", "process": "Steps of this sort occur in a precursor's half-cycle of atomic layer deposition. These molecules and this surface are one of many combinations that were calculated for comparison, and need not be a working process.", "equation": "O–H* + (O)₂Zr(C₅H₅)(NMe₂)* → (O)₃Zr(C₅H₅)* + HNMe₂", "notation": "A star marks what is bound to the surface. The atoms before a grafted atom count the surface's hydrogens that its ligands have taken, and it may be bonded to more. Cp is cyclopentadienyl and NMe₂ is dimethylamido.", "surface": "hydroxylated monoclinic HfO₂(001), with 7.6 bridging OH per nm², carrying the product of O–H* + ZrCp(NMe₂)₃ → O–Zr(C₅H₅)(NMe₂)₂* + HNMe₂, and then of O–H* + O–Zr(C₅H₅)(NMe₂)₂* → (O)₂Zr(C₅H₅)(NMe₂)* + HNMe₂. Its Zr atom is bonded to three O of the face's own", "molecules": ["ZrCp(NMe₂)₃, (cyclopentadienyl)tris(dimethylamido)zirconium", "HNMe₂, dimethylamine"], "series": [{"series": "on several surfaces: first ZrCp(NMe₂)₃ binds at X–H and loses NMe₂ as HNMe₂; then the grafted group loses NMe₂ as HNMe₂ to another X–H; and in this step the grafted group loses NMe₂ as HNMe₂ to another X–H", "what_changes": "the surface", "here": "hydroxylated monoclinic HfO₂(001), with 7.6 bridging OH per nm²"}, {"series": "on hydroxylated monoclinic HfO₂(001), with 7.6 bridging OH per nm²: first a precursor of Zr binds at O–H and loses NMe₂ as HNMe₂; then the grafted group loses NMe₂ as HNMe₂ to another O–H; and in this step the grafted group loses NMe₂ as HNMe₂ to another O–H", "what_changes": "the rest of the precursor", "here": "ZrCp(NMe₂)₃"}, {"series": "on hydroxylated monoclinic HfO₂(001), with 7.6 bridging OH per nm²: ZrCp(NMe₂)₃ loses one NMe₂ after another, the first as it arrives from the gas", "what_changes": "the number of ligands already lost", "here": 2}], "method": {"slab": "The slab was cut from the bulk crystal, with 4 trilayers, of which the lowest is held. Water was split on it, at places that were sought with the learned potential PET-MAD and ranked in r²SCAN+rVV10. Its back has the same ending, which is held too. The cell has r²SCAN+rVV10's own lattice constants. For this record DFT relaxed all but the 36 held atoms of the slab's 138 (Hf₃₂ZrC₇H₂₅NO₇₂), in a periodic cell of 10.18 by 10.37 Å at 90° (1.06 nm²) that is 27.5 Å high. Any DFT that went into making the slab beforehand, as for its lattice constants, was done in our DFT code, another plane-wave PAW code.", "dft": "Plane-wave PAW DFT in VASP 6.6.1, with a cutoff of 500 eV, the Γ point alone, Gaussian smearing of 0.01 eV and a dipole correction. Each gas is one molecule in a box, at the same cutoff. The PAW datasets are VASP's C_GW_new, H_GW, Hf_sv_GW, N_GW_new, O_GW_new and Zr_sv_GW, whose projectors are applied in real space on slabs. Structures were converged on r²SCAN+rVV10's own forces, to 0.03 eV/Å unless a doubt says otherwise, by our optimiser, in which a learned potential only chooses the next point. Each energy is then a single point from a fresh start, with its total moment held at a whole number. Where a closed shell on a slab had orbitals that polarise easily, or a narrow gap, a start with opposed moments was tried too, and a triplet if that won, if the gap was narrow or, in r²SCAN+rVV10, if one atom had filled and empty levels close together. A molecule with a small gap was tried at other total moments. Other methods began from r²SCAN+rVV10's moments, and on a slab kept an open shell's total. The lowest state is given, and that search can miss a lower one. The values in HSE06-D3(BJ), rev-vdW-DF2 and RPBE are such single points on r²SCAN+rVV10's structures, and not those methods' own minima or saddles. RPBE has no dispersion term, so can put a state that dispersion binds, as it does a large adsorbed molecule, far too high. Short launches in RPBE start each run, seed its spins, and print the charges of r²SCAN+rVV10's orbitals, which they then hold still. Their energies and forces, of which VASP can warn, aren't used.", "search": "Paths were searched with the potential PET-MAD (PET-MAD-S 1.6, learned from r²SCAN without spin), with D3(BJ) added. From 13 choices of reacting atoms it relaxed 199 poses with the bonds half made, tried to climb from 32 of them to saddles, and drove the bonds from 20 other starts, and found 39 paths, repeats included. The choices were of these sorts: at an OH bonded to two Hf, with that group's own hydrogen; at an OH bonded to two Hf, with the proton of a neighbour, an OH bonded to two Hf; at an O atom bonded to three Hf, with the proton of a neighbour, an OH bonded to two Hf; at an O atom bonded to two Hf, with the proton of a neighbour, an OH bonded to two Hf; with the proton of an OH bonded to two Hf, the Zr keeping the bonds that it has. A second learned potential made 167 further searches for saddles. The path that is given began as the second potential's proposal. 7 of the lowest paths were then tried in DFT. The record gives one that runs downhill from the gas if there is one, and otherwise the lowest, preferring those without side reactions. Each saddle has a negative curvature in DFT, and was followed down on both sides. A lower path, or another reaction altogether, may exist.", "zero_point_terms": "They are harmonic, from the vibrations of 14 atoms at and around the reacting bonds, with all the others held. Each is for r²SCAN+rVV10's own states, and needn't suit a method whose value is between others. DFT's are from central differences of 0.03 Å, which soften the turning of an X–H, so that a free H₂'s or HF's reads up to about 200i cm⁻¹. "}, "known_errors": ["This sort of step missed our check against measurements. Against 4 measured apparent activation energies, of silanes with silica's OH and of water with Al–CH₃, with zero-point terms added, r²SCAN+rVV10 was off by 0.27 eV on average (31% of their mean size), and too low in 2. On the same structures the error was 0.26 eV (30%) in HSE06-D3(BJ), 0.28 eV (33%) in rev-vdW-DF2, 0.48 eV (56%) in RPBE. Of 5 differences over 0.3 eV between those cases, r²SCAN+rVV10 had the right sign in 3, and was off by 0.45 eV (55%) on average. One reference was measured in supercritical CO₂, and one is our slope through two measured rates. No barrier of a metal precursor, or on a nitride, was checked. As a rough test of energies, one molecule's ligand exchanges in r²SCAN+rVV10 released this share of a whole cycle's measured heat, which includes the film's condensation: 72% for Al₂O₃. These checks, and any counts of repeated searches, are from calculations in our DFT code, another code. On our DFT code's structures for 81 cases, VASP's barriers and energies differed from that code's by a mean 0.016 eV in r²SCAN+rVV10 (1.4% of their mean size), by 0.009 eV or less in HSE06-D3(BJ) and RPBE (under 1%), and by 0.031 eV in rev-vdW-DF2 (3%). In the 38 quickest of 64 cases that were repeated whole, r²SCAN+rVV10's values differed by a median 0.013 eV (1%). But three of those searches ended with another path or site, and had values up to fourfold, or 1.5 eV, apart.", "In 97 random steps of this kind, searched with one potential, a second search with twice the tries found a path more than 0.1 eV lower, or one with no barrier, in 16, where barriers averaged 0.9 eV. Three slower ones hadn't ended, and neither search can find a mechanism that wasn't among its routes.", "In our DFT code, a finer k-mesh moved barriers and reaction energies by under 0.01 eV on average (under 1%), and by 0.17 eV at most.", "Energies are electronic ones, extrapolated to no smearing, with no zero-point, thermal or entropy terms and no spin–orbit coupling. They hold for this slab and coverage, and the slab's size wasn't varied for this case."], "doubts": ["Some of these results are doubtful; see the notes after them."], "reacting_bonds": {"site_and_mechanism": "with the proton of an OH bonded to two Hf, the Zr keeping the bonds that it has", "bonds_to_form": ["H115–N131"], "bonds_to_break": ["O112–H115"], "bonds_free_to_break_or_stay": ["Hf98–N131", "Zr119–N131"]}, "outcome": "One saddle was found on the path. The path's largest rise is from the surface before the step to the products apart.", "values": [{"quantity": "barrier", "definition": "The energy of the saddle less that of the surface before the step. The path itself starts 0.87 eV above the latter, and no barrier between those two was calculated.", "eV": {"r²SCAN+rVV10": 0.9, "HSE06-D3(BJ)": 0.95, "rev-vdW-DF2": 0.76, "RPBE": 0.51}, "agreement": "The slab's 3 methods with dispersion span 0.19 eV, or 21% of r²SCAN+rVV10's value.", "zero_point_term_to_add_eV": {"r²SCAN+rVV10": -0.14}}, {"quantity": "reverse barrier", "definition": "The energy of the saddle less that of the path's end.", "eV": {"r²SCAN+rVV10": 0.3, "HSE06-D3(BJ)": 0.35, "rev-vdW-DF2": 0.32, "RPBE": 0.43}, "agreement": "The slab's 3 methods with dispersion span 0.05 eV, or 17% of r²SCAN+rVV10's value.", "zero_point_term_to_add_eV": {"r²SCAN+rVV10": -0.17}}, {"quantity": "largest rise", "definition": "Each method's own largest rise from one state to a later one, between the reactants and the products, among the states that it calculated. In r²SCAN+rVV10 it's from the surface before the step to the products apart.", "eV": {"r²SCAN+rVV10": 1.9, "HSE06-D3(BJ)": 1.85, "rev-vdW-DF2": 1.66, "RPBE": 0.51}, "agreement": "The slab's 3 methods with dispersion span 0.24 eV, or 13% of r²SCAN+rVV10's value.", "zero_point_term_to_add_eV": {"r²SCAN+rVV10": -0.04}}, {"quantity": "reaction energy", "definition": "The energy of the products apart less that of the surface before the step. It's negative where the step releases energy. The surface after was relaxed from this path's end, and may not be in its lowest form.", "eV": {"r²SCAN+rVV10": 1.9, "HSE06-D3(BJ)": 1.85, "rev-vdW-DF2": 1.66, "RPBE": 0.39}, "agreement": "The slab's 3 methods with dispersion agree on the sign, and span 0.24 eV, or 13% of r²SCAN+rVV10's value. RPBE, without dispersion, has the same sign as r²SCAN+rVV10.", "zero_point_term_to_add_eV": {"r²SCAN+rVV10": -0.04}}, {"quantity": "reaction energy to the lowest product found", "definition": "The same equation's energy, to the lowest product of a separate search over sites and conformers, which a learned potential proposed and DFT relaxed. No path to that product was calculated. This case's series take this value. Its route or site, before it relaxed: at an OH bonded to two Hf, with the proton of a neighbour, an OH bonded to two Hf. In it Hf98 is bonded to O92, O112, O103, O107, O86 and O83; O102 is bonded to Hf94 and Hf97; O112 is bonded to Zr119 and Hf98; H115 is bonded to O107.", "eV": {"r²SCAN+rVV10": 0.71, "HSE06-D3(BJ)": 0.62, "rev-vdW-DF2": 0.44, "RPBE": -1.08}, "agreement": "The slab's 3 methods with dispersion agree on the sign, and span 0.27 eV, or 38% of r²SCAN+rVV10's value. RPBE, without dispersion, has the opposite sign to r²SCAN+rVV10."}, {"quantity": "reaction energy before anything leaves", "definition": "The energy of the path's end less that of the surface before the step.", "eV": {"r²SCAN+rVV10": 0.6, "HSE06-D3(BJ)": 0.6, "rev-vdW-DF2": 0.44, "RPBE": 0.08}, "agreement": "The slab's 3 methods with dispersion agree on the sign, and span 0.16 eV, or 27% of r²SCAN+rVV10's value. RPBE, without dispersion, has the same sign as r²SCAN+rVV10.", "zero_point_term_to_add_eV": {"r²SCAN+rVV10": 0.03}}, {"quantity": "desorption energy of what leaves", "definition": "The energy of the products apart less that of the path's end. It includes the surface's relaxation afterwards, and no barrier to it was searched for.", "eV": {"r²SCAN+rVV10": 1.3, "HSE06-D3(BJ)": 1.25, "rev-vdW-DF2": 1.21, "RPBE": 0.31}, "agreement": "The slab's 3 methods with dispersion agree on the sign, and span 0.09 eV, or 7% of r²SCAN+rVV10's value. RPBE, without dispersion, has the same sign as r²SCAN+rVV10.", "zero_point_term_to_add_eV": {"r²SCAN+rVV10": -0.06}}], "rate_constants": {"about": "log₁₀ of rates in s⁻¹ over one saddle at one site, by harmonic transition-state theory. Each takes its method's energies, and r²SCAN+rVV10's quantum vibrations of the atoms that the zero-point terms cover, with those under 50 cm⁻¹ raised to that. The spread is that of the methods with dispersion. It isn't the whole error, since tunnelling, other paths, anharmonic motion and the other atoms' entropy are left out. None is given where a barrier is too low for the theory, or from a molecule that the method binds by under 3kT. They haven't been checked against measurements, and aren't rates of growth or etching.", "tables": [{"of": "From the surface before the step over the saddle. The products lie above this saddle, so the whole step can be far slower.", "rates": [{"celsius": 100, "log10_per_second": {"r²SCAN+rVV10": 2.9, "HSE06-D3(BJ)": 2.2, "rev-vdW-DF2": 4.8, "RPBE": 8.2}, "spread_in_decades": 2.6}, {"celsius": 200, "log10_per_second": {"r²SCAN+rVV10": 5.2, "HSE06-D3(BJ)": 4.6, "rev-vdW-DF2": 6.6, "RPBE": 9.3}, "spread_in_decades": 2.0}, {"celsius": 300, "log10_per_second": {"r²SCAN+rVV10": 6.6, "HSE06-D3(BJ)": 6.2, "rev-vdW-DF2": 7.9, "RPBE": 10.0}, "spread_in_decades": 1.7}, {"celsius": 400, "log10_per_second": {"r²SCAN+rVV10": 7.7, "HSE06-D3(BJ)": 7.3, "rev-vdW-DF2": 8.7, "RPBE": 10.6}, "spread_in_decades": 1.4}]}, {"of": "Backwards from the path's end over the saddle. The molecule can desorb instead, so this doesn't rank gases by how readily they react.", "rates": [{"celsius": 100, "log10_per_second": {"r²SCAN+rVV10": 10.8, "HSE06-D3(BJ)": 10.2, "rev-vdW-DF2": 10.6, "RPBE": 9.1}, "spread_in_decades": 0.6}, {"celsius": 200, "log10_per_second": {"r²SCAN+rVV10": 11.3, "HSE06-D3(BJ)": 10.8, "rev-vdW-DF2": 11.1, "RPBE": 9.9}, "spread_in_decades": 0.5}, {"celsius": 300, "log10_per_second": {"r²SCAN+rVV10": 11.6, "HSE06-D3(BJ)": 11.2, "rev-vdW-DF2": 11.4, "RPBE": 10.5}, "spread_in_decades": 0.4}, {"celsius": 400, "log10_per_second": {"r²SCAN+rVV10": 11.8, "HSE06-D3(BJ)": 11.5, "rev-vdW-DF2": 11.7, "RPBE": 10.9}, "spread_in_decades": 0.3}]}]}, "notes": ["HSE06-D3(BJ)'s exact exchange is on VASP's coarser grid (PRECFOCK = Fast). "], "states": {"about": "All of these are r²SCAN+rVV10's, unless a key names another method. An atom's number is its place in the cell, and a bonded neighbour is any atom within about 1.3 times the sum of the covalent radii, which at a saddle can be a mere contact. Energies count from the surface before the step, with any arriving gas far away. An imaginary wavenumber is from DFT's curvature along a direction that the optimiser's model gave, so its size is roughly a lower limit. A slab's gap and edges are those of the whole thin slab at its k-points, surface states and underside included, so they aren't the material's own. Where a molecule has no bound empty level, its LUMO is a state of its box. The dipole is the whole cell's, and is positive where its positive end is on top. Bader's charges are from VASP's smooth valence density, in basins that critic2 found, and in tests lay up to 0.23 e from those of our DFT code (about 6% of Si's, and 10% of H's). Bader's charges are left out where their basins were doubtful, and on a slab with covalent bonds between like atoms, where their signs can mislead. Hirshfeld's are on another scale, and are usually several times smaller. ", "in_order": [{"state": "the surface before the step", "is": "a minimum", "energy_eV": 0.0, "lengths_Å": {"H115–N131": 3.2, "O112–H115": 0.96, "Hf98–N131": 2.37, "Zr119–N131": 2.25}, "bonded_neighbours_Å": {"Hf98": "O107 2.01, O92 2.08, O112 2.16, O103 2.16, O86 2.19, O83 2.40, N131 2.37", "O112": "H115 0.96, Hf94 2.14, Hf98 2.16", "H115": "O112 0.96", "Zr119": "O108 2.02, O111 2.05, O103 2.09, N131 2.25, C124 2.55, C120 2.55, C123 2.59, C121 2.59, C122 2.63", "N131": "C130 1.46, C132 1.47, Zr119 2.25, Hf98 2.37"}, "hirshfeld_charges_e": {"O112": -0.35, "H115": 0.12, "N131": -0.26}, "gap_eV": {"r²SCAN+rVV10": 3.61, "HSE06-D3(BJ)": 4.69}, "band_edges_from_the_vacuum_eV": {"r²SCAN+rVV10": {"highest_filled": -5.62, "lowest_empty": -2.01}, "HSE06-D3(BJ)": {"highest_filled": -6.26, "lowest_empty": -1.57}}, "dipole_e_Å": 0.34}, {"state": "the path's start", "is": "a minimum", "energy_eV": 0.87, "lengths_Å": {"H115–N131": 1.83, "O112–H115": 0.99, "Hf98–N131": 3.46, "Zr119–N131": 2.18}}, {"state": "the saddle", "is": "a saddle", "energy_eV": 0.9, "lengths_Å": {"H115–N131": 1.43, "O112–H115": 1.11, "Hf98–N131": 3.39, "Zr119–N131": 2.27}, "angles_deg": {"O112–H115–N131": 174, "Hf98–N131–H115": 40, "Zr119–N131–H115": 114}, "imaginary_wavenumber_per_cm": 330, "bonded_neighbours_Å": {"Hf98": "O107 2.00, O86 2.05, O112 2.07, O92 2.10, O103 2.11, O83 2.20", "O112": "H115 1.11, Hf98 2.07, Hf94 2.10", "H115": "O112 1.11", "Zr119": "O111 1.99, O108 2.11, O103 2.11, N131 2.27, C120 2.57, C121 2.57, C124 2.59, C122 2.59, C123 2.59, C132 2.85", "N131": "C130 1.46, C132 1.47, Zr119 2.27"}, "hirshfeld_charges_e": {"O112": -0.39, "H115": 0.07, "N131": -0.21}, "gap_eV": {"r²SCAN+rVV10": 3.12, "HSE06-D3(BJ)": 4.12}, "dipole_e_Å": 0.28}, {"state": "the path's end", "is": "a minimum", "energy_eV": 0.6, "lengths_Å": {"H115–N131": 1.05, "O112–H115": 1.68, "Hf98–N131": 3.58, "Zr119–N131": 2.43}, "bonded_neighbours_Å": {"Hf98": "O112 2.00, O107 2.00, O86 2.06, O103 2.14, O92 2.15, O83 2.22", "O112": "Hf98 2.00, Hf94 2.02", "H115": "N131 1.05", "Zr119": "O111 1.95, O103 2.07, O108 2.07, N131 2.43, C121 2.57, C120 2.57, C122 2.60, C124 2.61, C123 2.61", "N131": "H115 1.05, C130 1.47, C132 1.48, Zr119 2.43"}, "hirshfeld_charges_e": {"O112": -0.46, "H115": 0.07, "N131": -0.14}, "gap_eV": {"r²SCAN+rVV10": 3.51, "HSE06-D3(BJ)": 4.62}, "dipole_e_Å": 0.49}, {"state": "the surface after the step", "is": "a minimum", "bonded_neighbours_Å": {"Hf98": "O112 1.96, O107 2.00, O86 2.07, O103 2.14, O92 2.19, O83 2.23", "O112": "Hf98 1.96, Hf94 1.99", "Zr119": "O111 1.94, O103 1.96, O108 2.00, C124 2.51, C123 2.54, C120 2.55, C122 2.60, C121 2.61"}, "hirshfeld_charges_e": {"O112": -0.48}, "gap_eV": {"r²SCAN+rVV10": 3.34, "HSE06-D3(BJ)": 4.41}, "band_edges_from_the_vacuum_eV": {"r²SCAN+rVV10": {"highest_filled": -5.88, "lowest_empty": -2.54}, "HSE06-D3(BJ)": {"highest_filled": -6.54, "lowest_empty": -2.14}}, "dipole_e_Å": 0.3}, {"state": "the leaving gas", "is": "a molecule of C₂H₇N", "lengths_Å": {"H115–N131": 1.01}, "bonded_neighbours_Å": {"H115": "N131 1.01", "N131": "H115 1.01, C130 1.45, C132 1.45"}, "bader_charges_e": {"H115": 0.4, "N131": -1.14}, "hirshfeld_charges_e": {"H115": 0.1, "N131": -0.17}, "homo_lumo_gap_eV": {"r²SCAN+rVV10": 5.13, "HSE06-D3(BJ)": 5.61}}]}, "structures": {"about": "Positions in Å of the reacting groups and the atoms that hold them, with the vacuum along +z. The slab is periodic in its plane, so two bonded atoms may be printed a cell apart. The minima and saddles are r²SCAN+rVV10's.", "the path's start": "O83 2.71 1.27 14.16; O86 3.17 -1.25 14.40; O92 4.99 1.79 15.26; Hf94 1.69 -2.44 15.54; Hf98 3.78 0.17 15.76; O103 5.57 -0.79 16.30; O107 2.42 1.29 16.70; O112 2.89 -1.35 16.90; H115 3.43 -1.40 17.72; Zr119 6.66 -0.22 18.07; C130 3.93 -0.52 19.99; N131 4.77 -0.93 18.89; C132 5.15 -2.33 18.96; H133 2.97 -1.07 20.00; H134 4.40 -0.68 20.98; H135 3.68 0.54 19.90; H136 5.22 -2.70 19.99; H137 6.16 -2.53 18.52; H138 4.48 -3.01 18.41", "the saddle": "O83 2.70 1.27 14.15; O86 3.18 -1.25 14.37; O92 4.98 1.80 15.26; Hf94 1.71 -2.41 15.57; Hf98 3.75 0.17 15.74; O103 5.56 -0.79 16.27; O107 2.41 1.29 16.70; O112 2.93 -1.34 16.90; H115 3.64 -1.29 17.74; Zr119 6.59 -0.24 18.03; C130 3.76 -0.68 19.87; N131 4.62 -1.09 18.77; C132 5.06 -2.47 18.92; H133 2.86 -1.32 19.92; H134 4.25 -0.74 20.85; H135 3.41 0.34 19.72; H136 5.22 -2.75 19.97; H137 6.02 -2.67 18.40; H138 4.34 -3.18 18.48", "the path's end": "O83 2.68 1.27 14.16; O86 3.19 -1.25 14.34; O92 4.99 1.77 15.26; Hf94 1.73 -2.39 15.57; Hf98 3.71 0.13 15.77; O103 5.55 -0.80 16.36; O107 2.41 1.32 16.71; O112 2.87 -1.33 16.85; H115 4.07 -1.42 18.02; Zr119 6.66 -0.24 18.01; C130 3.83 -0.96 19.95; N131 4.71 -1.40 18.86; C132 5.12 -2.80 19.05; H133 2.97 -1.64 20.05; H134 4.36 -0.94 20.90; H135 3.44 0.03 19.73; H136 5.52 -2.95 20.06; H137 5.91 -3.09 18.34; H138 4.27 -3.47 18.90"}, "notes_on_the_results": {"doubts": ["The path's start lies 0.87 eV above the surface before the step. No path up to it was converged, so a higher saddle may lie there.", "This path's product lies 1.2 eV above the lowest that was found in r²SCAN+rVV10, so the rise to it is this path's alone, and the step's may be far lower."]}, "run_times": ["search for the lowest product with the learned potential PET-MAD and D3(BJ), 3 runs (138 to 158 atoms): 518 to 701 s each on 16 vCPUs (AMD EPYC, Intel Xeon).", "first guesses at the step's saddles with the learned potential PET-MAD and D3(BJ), 3 runs (138 to 158 atoms): 647 to 904 s each on 16 vCPUs (AMD EPYC).", "relaxations with a learned potential, and not DFT, 3 runs (128 to 148 atoms): 19 to 79 s each on one shared H100.", "checks of the proposed structures with the learned potential PET-MAD and D3(BJ), 4 runs (138 to 158 atoms): 78 to 389 s each on 8 vCPUs (AMD EPYC).", "r²SCAN+rVV10 relaxation in VASP, with the learned potential PET-MAD choosing the steps, 15 runs (120 to 148 atoms): 458 to 1,553 s each on 32 vCPUs (AMD EPYC, Intel Xeon).", "r²SCAN+rVV10 single point in VASP, after a rough start in RPBE, 18 runs (120 to 148 atoms): 242 to 1,408 s each on 32 vCPUs (AMD EPYC, Intel Xeon).", "r²SCAN+rVV10 relaxation of a molecule in VASP, with the learned potential PET-MAD choosing the steps, 3 runs (10 to 38 atoms): 127 to 7,371 s each on 8 vCPUs (AMD EPYC).", "r²SCAN+rVV10 single point of a molecule in VASP, after a rough start in RPBE, 3 runs (10 to 38 atoms): 108 to 774 s each on 8 vCPUs (AMD EPYC).", "relaxations with the learned potential PET-MAD and D3(BJ), 2 runs (138 to 148 atoms): 227 to 299 s each on 16 vCPUs (AMD EPYC).", "search for the step's paths with the learned potential PET-MAD and D3(BJ) (138 atoms): 5,085 s on 16 vCPUs (AMD EPYC).", "searches for saddles and their ends with a learned potential, and not DFT, 3 runs (138 atoms): 34 to 495 s each on one shared H100.", "turning groups about their bonds, with no energies: 5 s on 4 vCPUs (Intel Xeon).", "r²SCAN+rVV10 search for saddles and their ends in VASP, with the learned potential PET-MAD choosing the steps (138 atoms): 25,112 s on 32 vCPUs (AMD EPYC).", "rev-vdW-DF2 single point in VASP, after a rough start in RPBE, 5 runs (128 to 138 atoms): 340 to 524 s each on 16 vCPUs (AMD EPYC, Intel Xeon).", "RPBE single point in VASP, after a rough start in RPBE, 5 runs (128 to 138 atoms): 229 to 710 s each on 16 vCPUs (AMD EPYC, Intel Xeon).", "HSE06-D3(BJ) single point in VASP, after a rough start in RPBE, 5 runs (128 to 138 atoms): 829 to 4,513 s each on 32 vCPUs (AMD EPYC, Intel Xeon).", "rev-vdW-DF2 single point of a molecule in VASP, after a rough start in RPBE (10 atoms): 47 s on 8 vCPUs (AMD EPYC).", "RPBE single point of a molecule in VASP, after a rough start in RPBE (10 atoms): 26 s on 8 vCPUs (AMD EPYC).", "HSE06-D3(BJ) single point of a molecule in VASP, after a rough start in RPBE (10 atoms): 59 s on 8 vCPUs (AMD EPYC).", "r²SCAN+rVV10 force constants by finite differences in VASP, 4 runs (128 to 138 atoms): 2,634 to 9,466 s each on 32 vCPUs (AMD EPYC, Intel Xeon).", "r²SCAN+rVV10 force constants by finite differences in VASP (10 atoms): 1,650 s on 8 vCPUs (AMD EPYC)."]}